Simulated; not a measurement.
{"formula": "Hf5Mn4Cu", "space_group": "P4/mmm", "property": "orbital make-up of the electronic states", "method": {"name": "r²SCAN, with Löwdin's projections of the states", "program": "our DFT code", "known_error": "In our tests on 61 crystals, our DFT code and VASP agreed within 0.05 eV on a centre and 1 point on a share nine times in ten, but another choice of orbitals often changes a share by 10 to 60% of itself, and typically moves a centre by 0.1 eV, or by 0.3 for an early metal's d and 0.7 for a metal's p."}, "notes": ["Our DFT code projects the states on free atoms' orbitals, made orthogonal by Löwdin's method, and our own script averages over energy, so counts and shares are approximate.", "A shell's centre is the mean energy of the middle 80% of its filled states, over all its element's atoms, and its marks are the means around their 10% and 90% points. Its count includes its share of the bonds, so a formally empty shell has one too.", "Energies are from the Fermi level, and states are counted down to −12 eV, or −17 for Hf 5d. A shell may have gaps between its marks, so its centre is a mean and needn't be a level. Weight in a distant band can pull a mark far out, and the centre too.", "Densities of states are of both spins, and are converged to about 5%, except beside narrow peaks and in dips. Those at the Fermi level are averaged over about 0.1 eV, so beside a steep edge they take in its tail.", "The rest of the states lies in shells that aren't named, such as most elements' outer s, or in no orbital, as between the atoms. Most metals' empty p shells aren't projected on, so their neighbours' counts and shares take in part of that weight.", "These states are calculated without spin–orbit coupling, which would split Hf 5d.", "The remaining notes are on the crystal's structure and ground state.", "r²SCAN can give a metal moments that are too large, or that the real one lacks, and can choose the wrong order.", "r²SCAN's large moments on Mn made several metals' volumes over 5% too large in our tests."], "caution": "The crystal's structure or ground state is in some doubt; see the notes after the results.", "structure": {"cell": {"a": 3.174, "c": 16.679}, "sites": [["Hf", "1a", 0, 0, 0], ["Hf", "2g", 0, 0, 0.2165], ["Hf", "2g", 0, 0, 0.3987], ["Mn", "2h", 0.5, 0.5, 0.1095], ["Mn", "2h", 0.5, 0.5, 0.3092], ["Cu", "1d", 0.5, 0.5, 0.5]], "relaxed_in": "r²SCAN", "starting_structure": "a calculated one from the Alexandria database"}, "values": {"filled_shells": {"Hf 5d": {"electrons_per_atom": 3.2, "centre_eV": -2.11, "lower_mark_eV": -4.1, "upper_mark_eV": -0.5}, "Mn 3d": {"electrons_per_atom": 5.8, "centre_eV": -1.92, "lower_mark_eV": -3.5, "upper_mark_eV": -0.5}, "Cu 3d": {"electrons_per_atom": 9.6, "centre_eV": -3.57, "lower_mark_eV": -4.2, "upper_mark_eV": -2.5}}, "states_at_the_fermi_level_per_eV_per_atom": 0.87, "mean_states_per_eV_per_atom_in_ranges_from_the_fermi_level": {"−1.5 to 0 eV": 1.21, "−0.3 to 0 eV": 0.88, "0 to 0.3 eV": 0.87, "0 to 1.5 eV": 0.72}, "shares_at_the_fermi_level_percent": {"Hf 5d": 41, "Mn 3d": 38, "Cu 3d": 2, "the rest": 19}, "states_at_the_fermi_level_per_eV_per_atom_of_its_element": {"Hf 5d": 0.71, "Mn 3d": 0.82, "Cu 3d": 0.22}}, "ground_state": {"method": "r²SCAN", "program": "our DFT code", "energy_above_hull_meV_per_atom": 121, "magnetic_order": "antiferromagnetic", "kind_of_order_is_decided_in_this_method": false}, "notes_on_the_results": {"notes": ["Within 1.5 eV of the Fermi level the density of states, per eV and atom and averaged over about 0.1 eV, is highest (1.68) at −1.25 eV. Within 1.5 eV of the Fermi level it is lowest (0.52) at +0.90 eV.", "The remaining notes are on the crystal's structure and ground state.", "The magnetic order is undecided, since the lowest states are too close to rank with confidence."]}, "run_times": {"this_property": ["Our DFT code, r²SCAN single point with density of states (20 atoms, 363 k-points, 1,323-point k-mesh for the density of states, spin-polarised): 3.4 min on 16 vCPUs (Intel Xeon)."]}}